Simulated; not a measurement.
{"material": "amorphous Ge₇₅Nb₁₈Bi₇ oxide", "nominal_atomic_percent": {"Bi": 2.29, "Ge": 24.55, "Nb": 5.89, "O": 67.27}, "how_its_cells_were_made": "The learned potential PET-MAD-S 1.6 cooled 6 melts of about 99 atoms (starting temperature 3300 to 3600 K) at 72 to 79 K/ps, with its pressure corrected to DFT's, to 45% of their starting temperature, and then to 300 K in a few ps. VASP, in r²SCAN+rVV10 without spin, then relaxed each glass's atoms and volume at 0 K. Springs kept the hot anions from pairing. So fast a quench leaves more disorder than a real glass has, and the composition may really crystallise or unmix.", "cell": "Number 2 of 6. One cell's values scatter about the glass's.", "atoms_in_the_cell": {"Bi": 2, "Ge": 24, "Nb": 6, "O": 66}, "structure": {"method": "A learned potential's quench, last relaxed in r²SCAN+rVV10 by our DFT code.", "cubic_cell_side_angstrom": 11.685, "positions_angstrom": {"Bi": [[0.58, 6.42, 4.13], [10.08, 2.12, 9.96]], "Ge": [[8.13, 2.61, 4.69], [7.64, 7.64, 0.97], [5.83, 1.26, 6.3], [6.35, 4.82, 9.41], [9.69, 9.22, 2.54], [8.93, 5.25, 11.3], [1.31, 0.59, 4.39], [5.2, 4.11, 4.67], [3.3, 11.08, 2.19], [3.42, 5.92, 6.24], [7.26, 8.31, 3.89], [11.66, 0.46, 1.49], [5.95, 11.52, 1.13], [3.27, 0.96, 9.09], [3.58, 6.21, 10.71], [8.88, 0.48, 2.35], [0.6, 0.7, 7.49], [1.04, 8.85, 1.69], [5.24, 8.13, 7.84], [5.29, 10.07, 5.24], [5.31, 8.71, 10.97], [3.49, 8.12, 3.1], [9.89, 4.02, 6.91], [2.4, 1.82, 0.29]], "Nb": [[0.9, 5.07, 8.4], [0.1, 7.36, 10.5], [3.28, 4.7, 2.17], [7.13, 5.87, 6.5], [2.82, 2.88, 6.32], [6.33, 1.43, 9.87]], "O": [[2.36, 1.92, 4.76], [0.69, 10.54, 1.32], [4.91, 5.82, 9.64], [2.09, 6.76, 5.49], [3.75, 1.9, 7.66], [11.53, 4.66, 6.79], [6.71, 7.15, 7.8], [0.64, 11.64, 5.86], [6.54, 7.93, 2.33], [10.3, 6.35, 11.11], [5.38, 10.12, 0.27], [11.19, 8.36, 2.45], [9.81, 10.87, 3.14], [3.97, 7.73, 11.49], [5.63, 9.45, 6.8], [8.87, 8.9, 1.04], [2.04, 6.2, 9.9], [9.34, 3.38, 8.39], [7.05, 4.06, 4.84], [1.21, 2.37, 7.12], [6.82, 7.87, 11.15], [7.26, 1.24, 5.28], [10.0, 0.73, 1.01], [2.78, 2.92, 1.57], [4.73, 0.22, 9.61], [7.8, 5.56, 9.96], [0.67, 1.53, 0.29], [8.6, 2.04, 3.09], [3.83, 7.22, 7.38], [8.08, 1.05, 10.03], [6.01, 3.25, 10.09], [4.92, 4.01, 2.96], [6.41, 1.38, 7.9], [1.7, 8.07, 3.26], [6.98, 7.1, 5.07], [1.23, 7.68, 0.43], [0.21, 1.1, 3.12], [5.93, 1.21, 0.12], [2.83, 2.18, 10.32], [5.15, 5.58, 5.71], [3.04, 0.24, 0.7], [4.88, 2.66, 5.67], [5.01, 9.02, 9.3], [1.58, 5.17, 2.79], [8.18, 5.99, 1.06], [2.69, 4.69, 7.41], [9.31, 3.61, 11.44], [3.12, 9.34, 1.79], [9.62, 3.03, 5.47], [8.94, 5.5, 6.56], [3.98, 6.52, 2.79], [1.9, 0.02, 8.53], [8.99, 8.26, 3.82], [0.3, 3.89, 9.53], [11.29, 8.96, 10.24], [4.94, 11.48, 2.59], [6.78, 9.93, 4.34], [3.56, 5.11, 0.39], [4.79, 0.0, 5.62], [2.35, 11.08, 3.65], [7.52, 11.26, 1.8], [10.78, 0.79, 8.2], [11.65, 6.65, 8.65], [4.2, 8.92, 4.46], [6.48, 4.5, 7.69], [3.24, 4.38, 5.01]]}}, "density": {"method": "The volume that VASP's r²SCAN+rVV10 gave after the learned potential's quench.", "known_error": "It was 4% from the measured density (root mean square) in 45 oxide glasses and dense films.", "g_per_cm3": 3.93}, "thermal_conductivity": {"method": "Calculated by the harmonic theory of Allen and Feldman, in r²SCAN+rVV10 without spin, by our plane-wave PAW DFT code. That relaxed the cell's atoms again at its volume, to 0.003 eV/Å, and found its force constants by perturbation theory, at 500 eV and Γ. They were interpolated to 4×4×4 wavevectors, with the long-ranged forces of the Born charges. A mode's diffusivity sums its couplings to the others by the heat flux, and we gave that sum's delta function a Gaussian's standard deviation of 1.1 meV, which is four spacings of the lower half of the modes. The modes have Bose–Einstein statistics, and the structure is frozen at every temperature. Anharmonicity, the long free paths of sound waves, any electrons' heat and a film's interfaces are left out.", "known_error": "It usually reads low, and it failed its check on films. For about 55 bulk oxide glasses at room temperature, it gave a median 0.8 of the measured value, and 0.65 to 1.1 for eight in ten. About a quarter of those were measured as diffusivities, which we multiplied by our own heat capacities. For 19 oxide and nitride films the median was 0.8 too, but that range was 0.5 to 1.6, and it predicted the changes between one laboratory's films no better than assuming none. In–Zn and In–Ga–Zn oxides read 0.45 to 0.75, and no oxide of Hf or Zr could be checked. Other temperatures are nearly unchecked, and the cold values can be much lower still, as Si₃N₄'s was at 100 K.", "at_300_k_w_per_m_k": 0.542, "along_x_y_and_z_at_300_k_w_per_m_k": [0.554, 0.481, 0.59], "by_temperature_w_per_m_k": {"100 K": 0.33, "150 K": 0.42, "200 K": 0.475, "250 K": 0.514, "300 K": 0.542, "400 K": 0.579, "500 K": 0.602, "600 K": 0.616}}, "dielectric_response": {"method": "Perturbation theory in r²SCAN+rVV10 by our DFT code, on a shifted 2×2×2 mesh, with the ions' part from the harmonic modes at Γ. One soft mode can dominate that part in a cell.", "known_error": "These weren't themselves checked against measurements. In 356 oxide cells both constants were a median 2% above those of a method in VASP, whose static constant erred by about 25% against measured oxides. That one was 1.6 to 1.8 times too high for five of nine films with much La or Zr, and only 0.4 to 0.6 of the four highest measured constants, those of Nb₂O₅, SrTa₂O₆, LaLuO₃ and a bismuth borate.", "electronic_dielectric_constant": 2.97, "static_dielectric_constant": 7.73, "mean_born_charges_e": {"Bi": 3.78, "Ge": 3.51, "Nb": 4.88, "O": -1.84}}, "run_times": ["r²SCAN+rVV10 relaxation, perturbation theory with a field and Allen–Feldman sums in our DFT code (98 atoms): 637 s on 16 vCPUs (AMD EPYC)."]}